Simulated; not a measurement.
{"formula": "Te2Se", "space_group": "P6_3mc", "property": "point defect", "of": {"defect": "I on Se's site"}, "method": {"name": "r²SCAN+rVV10 supercell at one k-point, searched from several starting structures in PBEsol, corrected for its size, and set against HSE06's band edges", "program": "VASP 6.6.1, with our DFT code for the band edges and the permittivity, and pydefect 0.10.1 for the correction"}, "notes": ["Charges from +1 to −1 were calculated, in a supercell of 48 atoms whose images lie 10.8 Å apart. There, at one mean-value k-point, away from Γ, VASP relaxed eleven defect structures with PBEsol, and then, with r²SCAN+rVV10, the best at each charge that the defect held. A relaxation stops, often at its first step in the second functional, once it is predicted to gain under 4 meV more in the first or 8 meV in the second, and that gain is counted. One that runs out of steps may have up to 50 meV left. The size correction (after Kumagai and Oba) uses a static permittivity of 18 to 194 by axis.", "I₂ is taken as no richer than at 1000 K and 1 bar, and all else is at 0 K.", "Only the nearest neighbours are listed, so longer bonds may be left out.", "The remaining notes are on the crystal's structure and ground state.", "Without spin–orbit coupling, a narrow gap in r²SCAN+rVV10 of a compound of Sb, Te, Hg or Tl can be too wide as well as too narrow.", "With spin–orbit coupling a gap in r²SCAN+rVV10 is usually too narrow, so it needn't be nearer the real one than the gap without."], "caution": "Some of these results are doubtful; see the notes after them.", "values": {"host_band_gap_eV": 0.8, "stable_charges": [1, 0], "transition_levels": [{"charges": "+1/0", "above_valence_band_eV": 0.8, "below_conduction_band_eV": 0.0, "kind": "shallow donor"}], "formation_energy_with_fermi_level_at_valence_band_top_eV": {"+1": 0.57, "0": 1.37, "-1": 2.67}, "formation_energy_with_fermi_level_in_mid_gap_eV": 0.97, "growth_for_these_energies": {"favours_the_defect": "most", "chemical_potentials_from_elements_at_0_K_eV": {"I": -1.06, "Se": -0.03}, "in_equilibrium_with": ["the phases into which the crystal would decompose, in its place", "I₂ gas at 1000 K and 1 bar", "elemental Te", "solid TeSe from the Materials Project"]}}, "structure": {"cell": {"a": 4.07, "c": 12.738}, "sites": [["Te", "2a", 0, 0, 0], ["Te", "2b", "1/3", "2/3", 0.1472], ["Se", "2b", "1/3", "2/3", 0.7738]], "relaxed_in": "r²SCAN+rVV10", "starting_structure": "a calculated one from the Open Quantum Materials Database"}, "ground_state": {"method": "r²SCAN+rVV10", "program": "our DFT code", "energy_above_hull_meV_per_atom": 56, "magnetic_order": "none"}, "notes_on_the_results": {"notes": ["Aligned by the mean electrostatic potential, HSE06's valence-band top lies 0.12 eV below r²SCAN+rVV10's, and its conduction-band bottom 0.07 eV above r²SCAN+rVV10's, whose gap is 0.60 eV with the supercell's settings. These values leave out spin–orbit coupling, which narrows the ground state's gap by 0.31 eV. Unless it is said below, a deep level stays put while those edges move, so its depth changes by that edge's shift.", "The level (+1/0) is shallow: no deeper state of its electron was found by a search that began in PBEsol, and a hydrogen-like model with a calculated band mass of 0.17 free-electron masses binds it by under 0.01 eV. No negative state was found to be stable in the gap (though the crossing (+1/−1) lies only 0.25 eV inside the conduction band).", "At a charge of +1, it has 6 Te at 3.18 to 3.63 Å, where Se had 6 Te at 2.85 to 3.72 Å.", "At a charge of −1 it or the atoms near it can rearrange, but the best such structure that was found misses being stable by 0.50 eV where it comes nearest: it has 6 Te at 3.21 to 3.69 Å, where Se had 6 Te at 2.85 to 3.72 Å.", "These energies put the crystal 47 meV per atom above its competing phases of other formulas, so it is taken as level with them, which narrows the chemical potentials' range or fixes them.", "At a charge of −1 the extra electrons spread widely from each of the search's usual starting structures that settled in PBEsol, whose conduction band lies too low. So four distorted starting structures were relaxed again at a k-point where that band lies 0.21 eV higher. The lowest structure that kept those electrons localised gave no such state back at the usual k-point, with its atoms held. A DX centre isn't ruled out.", "The remaining notes are on the crystal's structure and ground state.", "The crystal's relaxation began in space group Cmc2_1 with 6 atoms in the primitive cell, and ended within 0.03 Å of the higher symmetry of space group P6_3mc.", "The crystal lies 56 meV per atom above another structure of this formula, one from our own calculations in space group C2, whose strongest bonds, judged by their lengths, form chains."], "on_the_method": {"known_error": "Twenty donors' levels were 0.15 eV from measured ones on average, but the seven deeper than 0.1 eV were 0.4 off and the worst 1.4; formation energies were 0.5 eV off for Schottky and Frenkel pairs, nearly all in halides, and a like calculation of neutral oxygen vacancies was 0.8 eV off."}}, "run_times": {"this_property": ["Our DFT code, r²SCAN single point, 2 runs (6 atoms): 11 s (48 k-points) and 18 s (243 k-points) on 4 vCPUs (AMD EPYC).", "Our DFT code, r²SCAN single point with band energies, 4 runs (6 atoms, 128 k-points): from 14 s (bands at 10 k-points) to 35 s (bands at 147 k-points) on 4 vCPUs (AMD EPYC), summing to 93 s.", "Our DFT code, HSE06 single point with band energies (6 atoms, 96 k-points, bands at 9 k-points): 2.6 min on 16 vCPUs (AMD EPYC).", "Our DFT code, r²SCAN single point with band energies (6 atoms, 96 k-points, bands at 4 k-points): 12 s on 4 vCPUs (AMD EPYC).", "Our DFT code, r²SCAN DFPT Γ-point phonons, permittivity and Born charges with their ground state (6 atoms, 243 k-points, 784-point k-mesh for the density and further k-points of its own for the field's response): 1.7 min on 16 vCPUs (AMD EPYC).", "pydefect, finite-size charge corrections, 11 runs: 2 to 3 s each on 4 vCPUs (AMD EPYC), summing to 31 s.", "Its runs, timed or not, include those on the perfect crystal, and any on an element, but not those behind its hull of competing phases."]}}